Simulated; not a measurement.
{"formula": "Mg5Pt6In", "space_group": "Immm", "property": "relaxed structure and formation energy", "method": {"name": "r²SCAN", "program": "our DFT code", "known_error": "On alloys and other crystals with few anions or none in our tests, it missed measured formation enthalpies by 0.05 eV per atom and volumes by 1.5% on average. Its competing phases and elements may have used any of our builds. Put on one zero, their energies agreed within 0.13 meV per atom in nine of ten, but about one magnetic run in fifty ended in another state."}, "notes": ["A learned potential took the relaxation's first steps, and DFT finished it. No distortion of lower symmetry was looked for, except any that an order of spins or orbitals brings, so the crystal may be unstable against one.", "The values with spin–orbit coupling rest on a further run, with no atom moved. All the others leave it out. In our tests on six compounds, our DFT code and VASP differed by 0.01 eV per atom on average in the coupling's effect on the formation energy.", "The hull is built from a list of measured and predicted phases of these elements, in the same method. Most of those were relaxed by a learned potential and then loosely by DFT, which in a few left the potential's cell as it was.", "In our tests the cohesive energies of 22 transition metals missed by 0.4 eV per atom on average, and a compound carries its elements' errors in proportion.", "The states at the Fermi level are averaged over about 0.1 eV.", "A label such as Mg1 counts that element's sites, in the structure's order.", "The formation energy is relative to hcp Mg, fcc Pt and tetragonal In.", "Our list of phases has no other structure of this formula, so none was compared."], "values": {"formation_energy_eV_per_atom": -0.864, "energy_above_hull_meV_per_atom": 0, "cohesive_energy_eV_per_atom": 4.62, "band_gap_eV": 0.0, "states_at_fermi_level_per_eV_per_atom": 0.19, "unenhanced_sommerfeld_coefficient_mJ_per_K2_per_mol_of_atoms": 0.46, "density_g_per_cm3": 12.31, "volume_Å3_per_atom": 15.81, "magnetic_order": "none", "formation_energy_with_spin_orbit_eV_per_atom": -0.827, "band_gap_with_spin_orbit_eV": 0.0, "states_at_fermi_level_with_spin_orbit_per_eV_per_atom": 0.2, "dimensions_of_bonding": 3, "is_polar": false, "nearest_neighbours_Å": {"Mg–Pt": 2.72, "Pt–In": 2.78}, "neighbours": {"Mg1": "8 Pt (4 at 2.74 and 4 at 2.76 Å) and 4 Mg at 2.97 Å [cuboctahedron]", "Mg2": "8 Pt (2 at 2.72, 4 at 2.77 and 2 at 2.80 Å), 2 Mg at 2.95 Å and 2 In at 2.98 Å [cuboctahedron]", "Mg3": "8 Pt (2 at 2.74, 4 at 2.75 and 2 at 2.76 Å) and 4 Mg (2 at 2.95 and 2 at 2.97 Å) [cuboctahedron]", "Pt1": "6 Mg (4 at 2.74 and 2 at 2.80 Å), 2 In at 2.79 Å and 4 Pt at 2.98 Å [cuboctahedron]", "Pt2": "7 Mg at 2.72 to 2.77 Å, 1 In at 2.78 Å and 4 Pt (2 at 2.95 and 2 at 2.98 Å) [cuboctahedron]", "In": "8 Pt (4 at 2.78 and 4 at 2.79 Å) and 4 Mg at 2.98 Å [cuboctahedron]"}, "lowest_mixture_of_other_formulas": [{"formula": "MgPt", "space_group": "P4/mmm", "share_of_atoms": 0.833, "formation_energy_eV_per_atom": -0.912, "structure_is_by_analogy": true}, {"formula": "PtIn", "space_group": "P6_3/mmc", "share_of_atoms": 0.167, "formation_energy_eV_per_atom": -0.626, "structure_is_from": "OQMD"}], "energy_above_that_mixture_meV_per_atom": 0}, "structure": {"cell": {"a": 4.2, "b": 7.173, "c": 12.598}, "sites": [["Mg", "2a", 0, 0, 0], ["Mg", "4i", 0, 0, 0.3318], ["Mg", "4j", 0.5, 0, 0.1669], ["Pt", "4h", 0, 0.2551, 0.5], ["Pt", "8l", 0, 0.2478, 0.168], ["In", "2d", 0.5, 0, 0.5]], "relaxed_in": "r²SCAN", "before_relaxation": {"source": "a calculated one from the Alexandria database", "space_group": "Immm", "cell": {"a": 4.24, "b": 7.16, "c": 12.815}, "sites": [["Mg", "2a", 0, 0, 0], ["Mg", "4i", 0, 0, 0.332], ["Mg", "4j", 0.5, 0, 0.1673], ["Pt", "4h", 0, 0.2564, 0.5], ["Pt", "8l", 0, 0.2476, 0.1682], ["In", "2d", 0.5, 0, 0.5]]}}, "notes_on_the_results": {"notes": ["The relaxed crystal is itself among the listed phases, one from Alexandria.", "No lower state came from starting with parallel spins."]}, "run_times": {"relaxation_and_ground_state": ["The learned potential PET-MAD, first guess at the structure, which DFT may not use (12 atoms): 14 s on 4 vCPUs (Intel Xeon).", "Our DFT code, r²SCAN single point, 4 runs (12 atoms): from 13 s (48 k-points, spin-polarised) to 21 s (192 k-points, spin-polarised, light settings) on 4 vCPUs (AMD EPYC), summing to 68 s.", "Our DFT code, r²SCAN single point (12 atoms, 480 k-points): 14 s on 16 vCPUs (AMD EPYC).", "Our DFT code, r²SCAN relaxation (12 atoms, 243 k-points, 6 steps): 13 s on 16 vCPUs (AMD EPYC).", "Our DFT code, r²SCAN single point with band energies (12 atoms, 240 k-points, bands at 194 k-points): 15 s on 16 vCPUs (AMD EPYC).", "Our DFT code, r²SCAN single point with density of states (12 atoms, 135 k-points, 1,080-point k-mesh for the density of states): 14 s on 16 vCPUs (AMD EPYC).", "Our DFT code, r²SCAN+SOC single point with density of states (12 atoms, 135 k-points, 1,080-point k-mesh for the density of states): 37 s on 16 vCPUs (AMD EPYC).", "Together these used 30 vCPU-minutes."]}}